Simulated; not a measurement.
{"material": "GaN/In₀.₁₂₅Ga₀.₈₇₅N on GaN(0001)", "family": "junctions of wurtzite nitrides and oxides", "design": {"substrate": "GaN", "face": "0001", "first": "GaN", "second": "In0.125Ga0.875N"}, "junction": "GaN/In₀.₁₂₅Ga₀.₈₇₅N on GaN(0001)", "substrate": "GaN", "face": "0001", "method": "VASP 6.6.1. Each layer is strained to the substrate's lattice and relaxed in r²SCAN+rVV10. Its band edges are HSE06's, plus the shift that spin–orbit coupling gives the valence edge in r²SCAN. In the second layer, the runs without and with the coupling were repeated with a tighter solver, and the shift is from those. A superlattice of the two, relaxed in r²SCAN, lines them up. An alloy's conduction edge is the centre of its lowest unfolded valley.", "check_against_measurements": {"summary": "Against ten measured wurtzite junctions, all with GaN or ZnO as one side, changes in the barrier for holes were worse than predicting none. That comes from ScAlN on GaN, which missed a second-hand value (Jin et al., 2020, as quoted by Lonergan et al., 2026) by 0.79 eV. Our DFT code gives the same barrier within 0.01, and the cause is unchecked. Scandium was left out of these rules after that was seen. The other nine missed by 0.07 on average, where their measured barriers average only 0.11 and none is over 0.25, so they miss the bar too. Of four barriers for electrons, two came out at about half the measured value, and one at over twice it. Larger barriers are unchecked, and the gaps weren't scored.", "properties": {"barrier for electrons": {"bar": "missed, with only four measured junctions against the six needed, which were 0.18 eV off on barriers that average 0.33", "least_change_taken_as_resolved": "0.35 eV"}, "barrier for holes": {"bar": "missed, with an error in a change of 0.25 eV, or 0.09 without one junction with scandium, where predicting no change has 0.17 and the bar is half of that", "least_change_taken_as_resolved": "0.35 eV"}}, "failed": {"barrier for holes, counting one junction with scandium, which was then left out of the family": "an error in a change of 0.25 eV, against a bar of 0.09 and 0.17 for predicting no change"}}, "limits": "The atoms are at rest and the interfaces abrupt. Each layer is taken as coherent and uniform, whether or not it could be grown so. This method's gaps are mostly too small, by up to about 0.3 eV in cubic III–V compounds, 0.5 in cubic II–VI ones and 0.9 in ZnO, so it can close a narrow gap that is really open. On this polar face the layers' polarisation gives them fields. The barriers are the steps at the interfaces, without those. An alloy's small cell can split its top valence bands without any strain, which lifts its valence edge. The small cell also mixes the valleys, so the conduction edge can lie 0.3 eV or more above the cell's lowest level, and is then uncertain by about 0.1. The line-up is the mean over two cuts of the alloy's cell, of which the first is shown. The check against measurements was made without the tighter solver, so it doesn't test that step.", "definition": "A barrier is the step in energy that a carrier meets in passing from the first layer into the second, as the mean of the superlattice's two interfaces. For electrons it is the second layer's conduction edge less the first's, and for holes the first layer's valence edge less the second's.", "barriers_eV": {"HSE06": {"electrons": -0.339, "holes": -0.156}, "HSE06 with spin–orbit coupling": {"electrons": -0.339, "holes": -0.154}}, "alignment_as_calculated": "of type I, with both carriers in the second layer, though its smaller barrier is near enough to zero for the method's error to change the type", "fields_along_0001_in_the_superlattices_layers_MV_per_cm": [1.3, -1.0], "first_layer": {"material": "GaN", "cell": "four atoms", "unstrained_a_by_Vegards_law_A": 3.182, "mean_strain_in_plane_percent": 0.0, "strain_along_growth_axis_percent": -0.0, "mean_tensile_stress_in_plane_GPa": 0.0, "mean_bond_lengths_A": {"Ga–N": 1.947}, "band_gap_eV": {"HSE06": 3.224, "HSE06 with spin–orbit coupling": 3.223}, "HSE06_valleys_above_conduction_edge_eV": {"Γ": [-0.0], "U": [2.18, 2.18, 2.18], "K": [3.11], "M": [3.15, 3.15, 3.15]}, "r2SCAN_splitting_of_top_two_valence_bands_eV": 0.004, "structure_before_relaxing": {"cell_A": [[3.182, 0.0, 0.0], [-1.591, 2.756, 0.0], [0.0, 0.0, 5.181]], "symbols": ["Ga", "N", "Ga", "N"], "positions_A": [[0.0, 1.837, 1.295], [0.0, 1.837, 3.238], [1.591, 0.919, 3.886], [1.591, 0.919, 0.648]]}, "structure_after_relaxing": {"cell_A": [[3.182, 0.0, 0.0], [-1.591, 2.756, 0.0], [0.0, 0.0, 5.181]], "symbols": ["Ga", "N", "Ga", "N"], "positions_A": [[0.0, 1.837, 1.291], [0.0, 1.837, 3.243], [1.591, 0.919, 3.881], [1.591, 0.919, 0.652]]}}, "second_layer": {"material": "In0.125Ga0.875N", "cell": "one special quasirandom structure of 32 atoms", "unstrained_a_by_Vegards_law_A": 3.227, "mean_strain_in_plane_percent": -1.39, "strain_along_growth_axis_percent": 0.8, "mean_tensile_stress_in_plane_GPa": -6.1, "mean_bond_lengths_A": {"Ga–N": 1.944, "In–N": 2.089}, "band_gap_eV": {"HSE06": 2.729, "HSE06 with spin–orbit coupling": 2.73}, "HSE06_valleys_above_conduction_edge_eV": {"Γ": [0.0], "U": [2.35, 2.32, 2.35], "K": [3.23], "M": [3.54, 3.53, 3.54]}, "r2SCAN_splitting_of_top_two_valence_bands_by_strain_and_the_cells_low_symmetry_eV": 0.017, "structure_before_relaxing": {"cell_A": [[6.364, 0.0, 0.0], [-3.182, 5.511, 0.0], [0.0, 0.0, 10.585]], "symbols": ["In", "N", "Ga", "N", "Ga", "N", "Ga", "N", "Ga", "N", "In", "N", "Ga", "N", "Ga", "N", "Ga", "N", "Ga", "N", "Ga", "N", "Ga", "N", "Ga", "N", "Ga", "N", "Ga", "N", "Ga", "N"], "positions_A": [[0.0, 1.837, 1.323], [0.0, 1.837, 3.308], [1.591, 0.919, 3.969], [1.591, 0.919, 0.662], [0.0, 1.837, 6.616], [0.0, 1.837, 8.6], [1.591, 0.919, 9.262], [1.591, 0.919, 5.954], [-1.591, 4.593, 1.323], [-1.591, 4.593, 3.308], [0.0, 3.674, 3.969], [0.0, 3.674, 0.662], [-1.591, 4.593, 6.616], [-1.591, 4.593, 8.6], [0.0, 3.674, 9.262], [0.0, 3.674, 5.954], [3.182, 1.837, 1.323], [3.182, 1.837, 3.308], [4.773, 0.919, 3.969], [4.773, 0.919, 0.662], [3.182, 1.837, 6.616], [3.182, 1.837, 8.6], [4.773, 0.919, 9.262], [4.773, 0.919, 5.954], [1.591, 4.593, 1.323], [1.591, 4.593, 3.308], [3.182, 3.674, 3.969], [3.182, 3.674, 0.662], [1.591, 4.593, 6.616], [1.591, 4.593, 8.6], [3.182, 3.674, 9.262], [3.182, 3.674, 5.954]]}, "structure_after_relaxing": {"cell_A": [[6.364, 0.0, 0.0], [-3.182, 5.511, 0.0], [0.0, 0.0, 10.58]], "symbols": ["In", "N", "Ga", "N", "Ga", "N", "Ga", "N", "Ga", "N", "In", "N", "Ga", "N", "Ga", "N", "Ga", "N", "Ga", "N", "Ga", "N", "Ga", "N", "Ga", "N", "Ga", "N", "Ga", "N", "Ga", "N"], "positions_A": [[-0.0, 1.828, 1.326], [-0.0, 1.738, 3.425], [1.599, 0.904, 4.005], [1.693, 0.876, 0.579], [0.0, 1.809, 6.657], [0.0, 1.827, 8.619], [1.611, 0.916, 9.232], [1.597, 0.903, 5.971], [-1.595, 4.608, 1.275], [-1.681, 4.654, 3.225], [0.0, 3.714, 4.041], [0.0, 3.783, 0.592], [-1.615, 4.591, 6.662], [-1.61, 4.591, 8.602], [-0.0, 3.689, 9.224], [-0.0, 3.672, 6.148], [3.182, 1.829, 1.317], [3.182, 1.833, 3.306], [4.765, 0.904, 4.005], [4.671, 0.876, 0.579], [3.182, 1.84, 6.606], [3.182, 1.848, 8.557], [4.753, 0.916, 9.232], [4.767, 0.903, 5.971], [1.595, 4.608, 1.275], [1.681, 4.654, 3.225], [3.182, 3.686, 3.942], [3.182, 3.664, 0.644], [1.615, 4.591, 6.662], [1.61, 4.591, 8.602], [3.182, 3.664, 9.265], [3.182, 3.675, 5.924]]}}, "superlattice_before_relaxing": {"cell_A": [[6.364, 0.0, 0.0], [-3.182, 5.511, 0.0], [0.0, 0.0, 31.412]], "symbols": ["Ga", "N", "Ga", "N", "Ga", "N", "Ga", "N", "Ga", "N", "Ga", "N", "Ga", "N", "Ga", "N", "Ga", "N", "Ga", "N", "Ga", "N", "Ga", "N", "Ga", "N", "Ga", "N", "Ga", "N", "Ga", "N", "Ga", "N", "Ga", "N", "Ga", "N", "Ga", "N", "Ga", "N", "Ga", "N", "Ga", "N", "Ga", "N", "In", "N", "Ga", "N", "Ga", "N", "Ga", "N", "Ga", "N", "In", "N", "Ga", "N", "Ga", "N", "Ga", "N", "Ga", "N", "Ga", "N", "Ga", "N", "Ga", "N", "Ga", "N", "Ga", "N", "Ga", "N", "In", "N", "Ga", "N", "Ga", "N", "In", "N", "Ga", "N", "Ga", "N", "Ga", "N", "Ga", "N"], "positions_A": [[0.0, 1.837, 1.291], [-0.0, 1.837, 3.243], [1.591, 0.919, 3.881], [1.591, 0.919, 0.652], [0.0, 1.837, 6.471], [-0.0, 1.837, 8.423], [1.591, 0.919, 9.062], [1.591, 0.919, 5.833], [0.0, 1.837, 11.652], [-0.0, 1.837, 13.604], [1.591, 0.919, 14.243], [1.591, 0.919, 11.014], [-1.591, 4.593, 1.291], [-1.591, 4.593, 3.243], [-0.0, 3.674, 3.881], [0.0, 3.674, 0.652], [-1.591, 4.593, 6.471], [-1.591, 4.593, 8.423], [-0.0, 3.674, 9.062], [0.0, 3.674, 5.833], [-1.591, 4.593, 11.652], [-1.591, 4.593, 13.604], [-0.0, 3.674, 14.243], [0.0, 3.674, 11.014], [3.182, 1.837, 1.291], [3.182, 1.837, 3.243], [4.773, 0.919, 3.881], [4.773, 0.919, 0.652], [3.182, 1.837, 6.471], [3.182, 1.837, 8.423], [4.773, 0.919, 9.062], [4.773, 0.919, 5.833], [3.182, 1.837, 11.652], [3.182, 1.837, 13.604], [4.773, 0.919, 14.243], [4.773, 0.919, 11.014], [1.591, 4.593, 1.291], [1.591, 4.593, 3.243], [3.182, 3.674, 3.881], [3.182, 3.674, 0.652], [1.591, 4.593, 6.471], [1.591, 4.593, 8.423], [3.182, 3.674, 9.062], [3.182, 3.674, 5.833], [1.591, 4.593, 11.652], [1.591, 4.593, 13.604], [3.182, 3.674, 14.243], [3.182, 3.674, 11.014], [0.0, 1.828, 16.869], [0.0, 1.738, 18.967], [1.599, 0.904, 19.547], [1.693, 0.876, 16.121], [0.0, 1.809, 22.2], [0.0, 1.827, 24.162], [1.611, 0.916, 24.774], [1.597, 0.903, 21.513], [-1.595, 4.608, 16.818], [-1.681, 4.654, 18.768], [0.0, 3.714, 19.584], [0.0, 3.783, 16.134], [-1.615, 4.591, 22.205], [-1.61, 4.591, 24.145], [-0.0, 3.689, 24.767], [0.0, 3.672, 21.691], [3.182, 1.829, 16.86], [3.182, 1.833, 18.848], [4.765, 0.904, 19.547], [4.671, 0.876, 16.121], [3.182, 1.84, 22.149], [3.182, 1.848, 24.1], [4.753, 0.916, 24.774], [4.767, 0.903, 21.513], [1.595, 4.608, 16.818], [1.681, 4.654, 18.768], [3.182, 3.686, 19.485], [3.182, 3.664, 16.186], [1.615, 4.591, 22.205], [1.61, 4.591, 24.145], [3.182, 3.664, 24.807], [3.182, 3.675, 21.466], [0.0, 1.828, 27.448], [0.0, 1.738, 29.547], [1.599, 0.904, 30.127], [1.693, 0.876, 26.701], [-1.595, 4.608, 27.397], [-1.681, 4.654, 29.347], [0.0, 3.714, 30.163], [0.0, 3.783, 26.714], [3.182, 1.829, 27.439], [3.182, 1.833, 29.428], [4.765, 0.904, 30.127], [4.671, 0.876, 26.701], [1.595, 4.608, 27.397], [1.681, 4.654, 29.347], [3.182, 3.686, 30.064], [3.182, 3.664, 26.766]]}, "superlattice_after_relaxing": {"cell_A": [[6.364, 0.0, 0.0], [-3.182, 5.511, 0.0], [0.0, 0.0, 31.412]], "symbols": ["Ga", "N", "Ga", "N", "Ga", "N", "Ga", "N", "Ga", "N", "Ga", "N", "Ga", "N", "Ga", "N", "Ga", "N", "Ga", "N", "Ga", "N", "Ga", "N", "Ga", "N", "Ga", "N", "Ga", "N", "Ga", "N", "Ga", "N", "Ga", "N", "Ga", "N", "Ga", "N", "Ga", "N", "Ga", "N", "Ga", "N", "Ga", "N", "In", "N", "Ga", "N", "Ga", "N", "Ga", "N", "Ga", "N", "In", "N", "Ga", "N", "Ga", "N", "Ga", "N", "Ga", "N", "Ga", "N", "Ga", "N", "Ga", "N", "Ga", "N", "Ga", "N", "Ga", "N", "In", "N", "Ga", "N", "Ga", "N", "In", "N", "Ga", "N", "Ga", "N", "Ga", "N", "Ga", "N"], "positions_A": [[0.0, 1.806, 1.309], [0.0, 1.819, 3.257], [1.593, 0.916, 3.899], [1.6, 0.9, 0.642], [0.0, 1.838, 6.476], [0.0, 1.84, 8.422], [1.589, 0.921, 9.064], [1.593, 0.919, 5.843], [-0.0, 1.843, 11.66], [-0.0, 1.846, 13.616], [1.61, 0.92, 14.216], [1.588, 0.924, 11.01], [-1.611, 4.589, 1.331], [-1.603, 4.591, 3.271], [0.0, 3.666, 3.878], [0.0, 3.67, 0.819], [-1.587, 4.591, 6.476], [-1.589, 4.596, 8.422], [0.0, 3.675, 9.064], [0.0, 3.672, 5.83], [-1.594, 4.595, 11.642], [-1.598, 4.594, 13.585], [-0.0, 3.698, 14.232], [-0.0, 3.677, 11.01], [3.182, 1.834, 1.285], [3.182, 1.835, 3.241], [4.771, 0.916, 3.899], [4.764, 0.9, 0.642], [3.182, 1.834, 6.487], [3.182, 1.837, 8.43], [4.775, 0.921, 9.064], [4.771, 0.919, 5.843], [3.182, 1.848, 11.632], [3.182, 1.853, 13.571], [4.754, 0.92, 14.216], [4.776, 0.924, 11.01], [1.612, 4.589, 1.331], [1.604, 4.591, 3.271], [3.182, 3.665, 3.911], [3.182, 3.67, 0.609], [1.588, 4.591, 6.476], [1.589, 4.596, 8.422], [3.182, 3.678, 9.055], [3.182, 3.67, 5.851], [1.594, 4.595, 11.642], [1.597, 4.594, 13.585], [3.182, 3.676, 14.242], [3.182, 3.682, 10.996], [-0.0, 1.83, 16.883], [-0.0, 1.74, 18.98], [1.599, 0.908, 19.554], [1.692, 0.878, 16.142], [-0.0, 1.809, 22.196], [-0.0, 1.826, 24.156], [1.612, 0.914, 24.76], [1.597, 0.903, 21.518], [-1.598, 4.613, 16.838], [-1.683, 4.657, 18.784], [-0.0, 3.716, 19.586], [-0.0, 3.789, 16.17], [-1.615, 4.59, 22.201], [-1.61, 4.59, 24.139], [-0.0, 3.688, 24.754], [-0.0, 3.671, 21.692], [3.182, 1.833, 16.871], [3.182, 1.836, 18.859], [4.765, 0.908, 19.554], [4.672, 0.878, 16.142], [3.182, 1.84, 22.148], [3.182, 1.847, 24.095], [4.752, 0.914, 24.76], [4.767, 0.903, 21.518], [1.598, 4.613, 16.838], [1.683, 4.657, 18.784], [3.182, 3.688, 19.493], [3.182, 3.67, 16.203], [1.615, 4.59, 22.201], [1.61, 4.59, 24.139], [3.182, 3.663, 24.796], [3.182, 3.674, 21.471], [0.0, 1.826, 27.423], [0.0, 1.737, 29.52], [1.601, 0.904, 30.094], [1.694, 0.874, 26.685], [-1.596, 4.607, 27.377], [-1.684, 4.653, 29.324], [0.0, 3.714, 30.124], [-0.0, 3.782, 26.7], [3.182, 1.828, 27.418], [3.182, 1.834, 29.403], [4.764, 0.904, 30.094], [4.67, 0.874, 26.685], [1.596, 4.607, 27.377], [1.684, 4.653, 29.324], [3.182, 3.684, 30.037], [3.182, 3.662, 26.752]]}, "run_times": ["r²SCAN+rVV10 relaxation of a strained layer in VASP, 2 runs (4 to 32 atoms): 84 to 1,691 s each on 16 vCPUs (Intel Xeon).", "r²SCAN and HSE06 levels of a strained layer in VASP, 2 runs (4 to 32 atoms): 319 to 4,458 s each on 16 vCPUs (AMD EPYC).", "r²SCAN levels of a strained layer, without and with spin–orbit coupling, in VASP, 2 runs (4 to 32 atoms): 88 to 1,042 s each on 16 vCPUs (AMD EPYC).", "r²SCAN relaxation of the superlattice in VASP, 2 runs (96 atoms): 1,608 to 2,272 s each on 60 vCPUs (AMD EPYC).", "r²SCAN levels of a strained layer, without spin–orbit coupling, with a tighter solver, in VASP (32 atoms): 139 s on 16 vCPUs (AMD EPYC).", "r²SCAN levels of a strained layer, with spin–orbit coupling, with a tighter solver, in VASP (32 atoms): 863 s on 16 vCPUs (Intel Xeon)."]}